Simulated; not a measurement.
{"formula": "La3Os", "space_group": "Pnma", "property": "optical response and colour of a metal", "method": {"name": "r²SCAN", "program": "dft", "known_error": "In our tests on 21 metals, its reflectance near 633 nm missed the measured one by 4 percentage points in the median, but by 19 to 28 in copper, TiN and AuAl₂, and in an earlier test by 38 in VN."}, "notes": ["The spectrum is that of independent particles, without local fields or spin–orbit coupling. The free electrons' damping isn't calculated, but taken as 0.1 eV. The transitions between bands are smeared by 0.1 eV, and their lifetimes, which would smooth peaks and dips, are left out.", "A reflectance is a flat surface's at normal incidence, and the colour is that of its mirror reflection in daylight. They and ε are means over polarisations. The film is free-standing and has that mean ε, and the sunlight is AM1.5G. The sphere is far smaller than the wavelength, and a value for a range is a mean over photon energy.", "r²SCAN misplaces the f levels of La, so the transitions from or to them are unreliable.", "The lowest plasmon is taken as the first energy at which ε₁ rises through zero with an ε₂ under 2, or under 5 if that zero is sharp. The strongest peak of energy loss can lie far higher. Over 8 eV ε₁ often grazes zero, so the plasmon can be many eV wide, and another zero could have counted. Its energy hasn't been tested against measurement."], "structure": {"cell": {"a": 7.384, "b": 9.979, "c": 6.811}, "sites": [["La", "4c", 0.0674, 0.25, 0.1385], ["La", "8d", 0.1628, 0.0683, 0.6728], ["Os", "4c", 0.389, 0.25, 0.9511]], "relaxed_in": "r²SCAN", "starting_structure": "a calculated one from the Materials Project"}, "values": {"unscreened_plasma_energy_of_free_electrons_eV": 1.76, "least_unscreened_plasma_energy_over_polarisations_eV": 1.67, "polarisation_of_plasmon_and_onset": "along b", "lowest_plasmon_eV": 10.24, "interband_onset_eV": null, "reflectance_percent": {"450 nm": 55, "550 nm": 55, "633 nm": 56, "650 nm": 57}, "permittivity_at_633_nm": {"ε1": -1.9, "ε2": 21}, "interband_ε2": {"0.5 eV": 95, "0.75 eV": 57, "1 eV": 43, "1.25 eV": 34, "1.5 eV": 26, "2 eV": 21, "3 eV": 13, "5 eV": 6.3}, "plasmonic_quality_−ε1/ε2_at_633_nm": 0.09, "colour_CIELAB": {"L*": 79, "a*": 1, "b*": 1, "C*": 1}, "sunlight_absorbed_by_an_opaque_piece_percent": 40, "daylight_through_a_10_nm_film_percent": 23, "width_of_hyperbolic_range_eV": 0.0, "absorption_of_a_small_sphere_in_water_um2_per_um3": {"400 to 700 nm": 15, "700 to 1350 nm": 4.9}, "mean_interband_ε2_from_800_to_2500_nm": 47}, "ground_state": {"method": "r²SCAN", "program": "dft", "energy_above_hull_meV_per_atom": 22, "magnetic_order": "none"}, "notes_on_the_results": {"notes": ["The free electrons' plasma energy is 1.76 eV (1.7 along a, 1.9 along b and 1.7 along c). The plasmon is given for light polarised along b, where the crystal conducts best. That polarisation's ε₁ first rises through zero at 1.54 eV, but with an ε₂ of 22 that is too damped to count as a plasmon. The lowest zero that is sharp, or has little loss, is the plasmon at 10.24 eV.", "For light polarised along b, the ε₂ of the transitions between bands is already over 1 at 0.3 eV, the lowest energy that is looked at, so no onset is given. A clear window, in which it stays under 1 just above the plasmon, is looked for only where the plasmon lies under 5 eV.", "At 633 nm, by axis, ε is −5.0 + 24i along a, 1.3 + 22i along b and −2.0 + 18i along c. Depending on the polarisation, it reflects 61% along a, 54% along b and 54% along c, a contrast of 7 points.", "The absorption of a small sphere of it in water has no strong, clear peak between 0.5 and 5 eV, but rises to 82 μm² per μm³ by 5 eV. The sphere's plasmon needs ε₁ near −3.5 and a small ε₂.", "From 1.54 eV to 2.02 eV, ε₁ is negative for one polarisation and positive for another, and that is the widest of several such stretches. But to count as hyperbolic it has to be larger in size than ε₂ in both, and no such range is 0.05 eV wide. Within that stretch it comes nearest at 1.88 eV, where ε is −5.8 + 24i along a, 1.6 + 22i along b and −2.6 + 18i along c."]}, "run_times": {"this_property": ["r²SCAN single point with independent-particle optics (16 atoms, 120 k-points, 299 empty bands): 84 min on 16 vCPUs (AMD EPYC)."]}}